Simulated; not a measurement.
{"formula": "V6IrAl", "space_group": "Amm2", "property": "optical response and colour of a metal", "method": {"name": "r²SCAN", "program": "dft", "known_error": "In our tests on 21 metals, its reflectance near 633 nm missed the measured one by 4 percentage points in the median, but by 19 to 28 in copper, TiN and AuAl₂, and in an earlier test by 38 in VN."}, "notes": ["The spectrum is that of independent particles, without local fields or spin–orbit coupling. The free electrons' damping isn't calculated, but taken as 0.1 eV. The transitions between bands are smeared by 0.1 eV, and their lifetimes, which would smooth peaks and dips, are left out.", "A reflectance is a flat surface's at normal incidence, and the colour is that of its mirror reflection in daylight. They and ε are means over polarisations. The film is free-standing and has that mean ε, and the sunlight is AM1.5G. The sphere is far smaller than the wavelength, and a value for a range is a mean over photon energy. The dip is the lowest clear local minimum from 390 to 750 nm, and its place is only rough.", "The lowest plasmon is taken as the first energy at which ε₁ rises through zero with an ε₂ under 2, or under 5 if that zero is sharp. The strongest peak of energy loss can lie far higher. Over 8 eV ε₁ often grazes zero, so the plasmon can be many eV wide, and another zero could have counted. Its energy hasn't been tested against measurement."], "caution": "The crystal's structure or ground state is in some doubt; see the notes after the results.", "structure": {"cell": {"a": 4.209, "b": 6.006, "c": 8.49}, "sites": [["V", "2a", 0, 0, 0], ["V", "2b", 0.5, 0, 0.2599], ["V", "4d", 0, 0.2358, 0.2557], ["V", "4e", 0.5, 0.2399, 0.0115], ["Ir", "2a", 0, 0, 0.5155], ["Al", "2b", 0.5, 0, 0.7607]], "relaxed_in": "r²SCAN", "starting_structure": "a calculated one from the Alexandria database"}, "values": {"unscreened_plasma_energy_of_free_electrons_eV": 2.62, "least_unscreened_plasma_energy_over_polarisations_eV": 2.13, "polarisation_of_plasmon_and_onset": "along c", "lowest_plasmon_eV": 20.61, "interband_onset_eV": null, "reflectance_percent": {"450 nm": 56, "550 nm": 57, "633 nm": 63, "650 nm": 63}, "permittivity_at_633_nm": {"ε1": -4.4, "ε2": 31}, "dip_in_reflectance": {"wavelength_nm": 480, "reflectance_percent": 54}, "interband_ε2": {"0.5 eV": 77, "0.75 eV": 73, "1 eV": 70, "1.25 eV": 61, "1.5 eV": 46, "2 eV": 29, "3 eV": 27, "5 eV": 9.6}, "plasmonic_quality_−ε1/ε2_at_633_nm": 0.14, "colour_CIELAB": {"L*": 81, "a*": 4, "b*": 2, "C*": 5}, "sunlight_absorbed_by_an_opaque_piece_percent": 36, "daylight_through_a_10_nm_film_percent": 17, "width_of_hyperbolic_range_eV": 0.0, "absorption_of_a_small_sphere_in_water_um2_per_um3": {"400 to 700 nm": 9.8, "700 to 1350 nm": 2.8}, "mean_interband_ε2_from_800_to_2500_nm": 66}, "ground_state": {"method": "r²SCAN", "program": "dft", "energy_above_hull_meV_per_atom": 81, "magnetic_order": "none"}, "notes_on_the_results": {"notes": ["The free electrons' plasma energy is 2.62 eV (2.1 along a, 2.7 along b and 2.9 along c). The plasmon is given for light polarised along c, where the crystal conducts best. That polarisation's ε₁ first rises through zero at 0.30 eV, but with an ε₂ of 95 that is too damped to count as a plasmon. The lowest zero that is sharp, or has little loss, is the plasmon at 20.61 eV.", "For light polarised along c, the ε₂ of the transitions between bands is already over 1 at 0.3 eV, the lowest energy that is looked at, so no onset is given. A clear window, in which it stays under 1 just above the plasmon, is looked for only where the plasmon lies under 5 eV.", "At 633 nm, depending on the polarisation, it reflects 62% along a, 64% along b and 63% along c, a contrast of 2 points.", "The absorption of a small sphere of it in water has no strong, clear peak between 0.5 and 5 eV, but rises to 52 μm² per μm³ by 5 eV. The sphere's plasmon needs ε₁ near −3.5 and a small ε₂.", "From 1.19 eV to 1.37 eV, ε₁ is negative for one polarisation and positive for another, and that is the widest of several such stretches. But to count as hyperbolic it has to be larger in size than ε₂ in both, and no such range is 0.05 eV wide. Within that stretch it comes nearest at 1.29 eV, where ε is −5.2 + 63i along a, 3.4 + 54i along b and 4.9 + 60i along c.", "The remaining notes are on the crystal's structure and ground state.", "Another structure of this formula, one from OQMD in space group Pm-3, lies 51 meV per atom below the crystal."]}, "run_times": {"this_property": ["r²SCAN single point with independent-particle optics (8 atoms, 490 k-points, 245-point k-mesh for the optics, 121 bands, k·p interpolation between the k-points): 2.4 min on 4 vCPUs (Intel Xeon)."]}}